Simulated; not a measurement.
{"formula": "Ni7SnAs2", "space_group": "I4/mmm", "property": "Mössbauer parameters", "of": {"nucleus": "119Sn"}, "method": {"name": "r²SCAN", "program": "dft", "known_error": "In our tests its isomer shifts missed 27 measured ones by 0.12 mm/s on average, and its splittings were typically a quarter off, and too large for tin(II)."}, "notes": ["The parameters are for atoms at rest. Velocities are for the γ ray of 23.87 keV. The splitting has the sign of eQVzz, for the excited level's tabulated quadrupole moment Q of −132 mb (Stone, IAEA, INDC(NDS)-0833, 2021).", "The hyperfine field rests on the calculated magnetic order, leaves out its orbital and dipolar parts, and isn't given as a value. At Sb in Pd₂MnSb it was 15% too large (Phys. Rev. C 13, OSTI 7362589).", "The isomer shift is against CaSnO₃ or SnO₂, from the density at the nucleus by a straight line that is fitted to the measured shifts of 27 sites. How well it ranks similar crystals hasn't been tested.", "Spin–orbit coupling is left out, which can move the gradients at and beside Sn. In our tests it moved some heavy elements' by next to nothing, and Bi's in Bi₂Se₃ by over half.", "The gradients are those of the magnetic state, whose order, uneven filling of the orbitals or slight distortion can give a site a gradient or an asymmetry that the structure's symmetry forbids."], "caution": "The crystal's structure or ground state is in some doubt; see the notes after the results.", "values": {"sites": {"Sn": {"isomer_shift_mm_per_s": 1.28, "quadrupole_splitting_mm_per_s": 0.26, "Vzz_1e21_V_per_m2": -3.16, "asymmetry": 0, "Vzz_axis": "along c", "contact_hyperfine_field_T": null}}}, "structure": {"cell": {"a": 3.764, "c": 18.278}, "sites": [["Ni", "2a", 0, 0, 0], ["Ni", "4d", 0, 0.5, 0.25], ["Ni", "8g", 0, 0.5, 0.0992], ["Sn", "2b", 0, 0, 0.5], ["As", "4e", 0, 0, 0.1729]], "relaxed_in": "r²SCAN", "starting_structure": "a calculated one from the Alexandria database"}, "ground_state": {"method": "r²SCAN", "program": "dft", "energy_above_hull_meV_per_atom": 14, "magnetic_order": "antiferromagnetic", "kind_of_order_is_decided_in_this_method": false}, "notes_on_the_results": {"notes": ["At Sn the calculation gives a contact hyperfine field of zero.", "By Löwdin's projections, Sn's valence shell holds 1.43 s and 3.17 p electrons, of which the p orbital along the axis of Vzz holds 1.10 electrons, and the two across it 1.04 each on average. These counts move charge from anions to cations, so they compare only between sites with like neighbours, and to about 0.03 electron. In our tests an imbalance of under 0.2 electron followed the gradient poorly. In a few test crystals an s electron was worth about +3.6 mm/s of shift, and a p electron −0.4.", "The remaining notes are on the crystal's structure and ground state.", "The magnetic order is undecided, since the lowest states are too close to rank with confidence. DFT often gives a metal weak moments that the real one lacks, so this one's may not be real."]}, "run_times": {"this_property": ["r²SCAN single point with electric field gradients, 2 runs (20 atoms, spin-polarised): 2.2 min (507 k-points) and 2.9 min (864 k-points) on 16 vCPUs (AMD EPYC).", "r²SCAN single point (20 atoms, 392 k-points, spin-polarised): 2.2 min on 16 vCPUs (AMD EPYC).", "Together these used 1.9 vCPU-hours."]}}